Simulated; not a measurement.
{"series": "Capture at the levels of Au_Si–Te_Si in silicon", "what_changes": "the charge", "about": "These values are gathered from the members' own records, and the series may have further members that aren't given here. A pair of members is compared in the methods that have both. The methods disagree on it if two put it in opposite orders, each by more than any stated margin, and it's otherwise too close to tell if one is within that margin. Signs are counted likewise. A percentage is null where the mean size is within the margin. Agreement between methods doesn't show that they're right.", "quantities": [{"quantity": "the level above the valence band, in eV", "methods_and_checks": ["DFT, in supercells of 120 to 224 sites, with the screened hybrid HSE06, r²SCAN with 1/ε∞ of exact exchange (DD-r²SCAN), the middle-range hybrid HISS and plain r²SCAN. Each has its own band edges and its own curves, along the line between the two charges' minima. A small v is a vacancy. HSE06's levels passed their lab check, missing 55 measured ones, mostly in Si, Ge and GaN, by 0.13 eV on average (10% of the gap), while HISS's and r²SCAN's failed it. HSE06's differences within a host missed by 0.14 eV, nearly their own mean size, its only three in oxides were about 0.4 eV too shallow, and no gate oxide or silicon nitride was checked."], "members": [{"member": "(+1/0)", "note": "Its own record has further notes.", "HSE06": 0.46, "DD-r²SCAN": 0.47, "HISS": 0.63, "r²SCAN": 0.29}, {"member": "(0/-1)", "note": "Its own record has further notes.", "HSE06": 0.92, "DD-r²SCAN": 0.92, "HISS": 1.12, "r²SCAN": 0.71}], "agreement": {"margin": 0.03, "all methods": {"on_each_member's_sign": {"agree": 2, "disagree": 0}, "on_each_pair's_order": {"disagree": 0}}, "DD-r²SCAN against HSE06": {"on_each_member's_sign": {"agree": 2, "disagree": 0}, "on_each_pair's_order": {"disagree": 0}, "mean_difference": 0.005, "mean_absolute_difference_as_percent_of_the_mean_size": 0.7, "mean_absolute_difference_in_changes_between_members_as_percent_of_their_mean_size": 2.2}, "HISS against HSE06": {"on_each_member's_sign": {"agree": 2, "disagree": 0}, "on_each_pair's_order": {"disagree": 0}, "mean_difference": 0.185, "mean_absolute_difference_as_percent_of_the_mean_size": 26.8, "mean_absolute_difference_in_changes_between_members_as_percent_of_their_mean_size": 6.5}, "r²SCAN against HSE06": {"on_each_member's_sign": {"agree": 2, "disagree": 0}, "on_each_pair's_order": {"disagree": 0}, "mean_difference": -0.19, "mean_absolute_difference_as_percent_of_the_mean_size": 27.5, "mean_absolute_difference_in_changes_between_members_as_percent_of_their_mean_size": 8.7}}}, {"quantity": "the mean of the two charges' relaxation energies, in eV", "methods_and_checks": ["DFT, in supercells of 120 to 224 sites, with the screened hybrid HSE06, r²SCAN with 1/ε∞ of exact exchange (DD-r²SCAN), the middle-range hybrid HISS and plain r²SCAN. Each has its own band edges and its own curves, along the line between the two charges' minima. A small v is a vacancy. These missed their lab check: 20 in HSE06, mostly in GaN, were too large by 0.17 eV on average (53% of their mean), as an offset and not a factor, though changes within a host were good to 28%."], "members": [{"member": "(+1/0)", "note": "Its own record has further notes.", "HSE06": 0.16, "DD-r²SCAN": 0.15, "HISS": 0.18, "r²SCAN": 0.12}, {"member": "(0/-1)", "note": "Its own record has further notes. r²SCAN's rests on an extended curve.", "HSE06": 0.14, "DD-r²SCAN": 0.14, "HISS": 0.16, "r²SCAN": 0.12}], "agreement": {"margin": 0.03, "all methods": {"on_each_member's_sign": {"agree": 2, "disagree": 0}, "on_each_pair's_order": {"agree": 0, "disagree": 0}}, "DD-r²SCAN against HSE06": {"on_each_member's_sign": {"agree": 2, "disagree": 0}, "on_each_pair's_order": {"agree": 0, "disagree": 0}, "mean_difference": -0.005, "mean_absolute_difference_as_percent_of_the_mean_size": 3.3, "mean_absolute_difference_in_changes_between_members_as_percent_of_their_mean_size": null}, "HISS against HSE06": {"on_each_member's_sign": {"agree": 2, "disagree": 0}, "on_each_pair's_order": {"agree": 0, "disagree": 0}, "mean_difference": 0.02, "mean_absolute_difference_as_percent_of_the_mean_size": 13.3, "mean_absolute_difference_in_changes_between_members_as_percent_of_their_mean_size": null}, "r²SCAN against HSE06": {"on_each_member's_sign": {"agree": 2, "disagree": 0}, "on_each_pair's_order": {"agree": 0, "disagree": 0}, "mean_difference": -0.03, "mean_absolute_difference_as_percent_of_the_mean_size": 20.0, "mean_absolute_difference_in_changes_between_members_as_percent_of_their_mean_size": null}}}, {"quantity": "the classical barrier to capturing an electron, in eV, where the level is in the gap and the curves give one under 2.5", "methods_and_checks": ["DFT, in supercells of 120 to 224 sites, with the screened hybrid HSE06, r²SCAN with 1/ε∞ of exact exchange (DD-r²SCAN), the middle-range hybrid HISS and plain r²SCAN. Each has its own band edges and its own curves, along the line between the two charges' minima. A small v is a vacancy. These missed their lab check: half of 16 in HSE06 were 0.12 to 2.3 eV where the measured activation energy is under 0.09, so a high one doesn't show that the real capture is slow."], "members": [{"member": "(+1/0)", "note": "Its own record has further notes. HSE06's, DD-r²SCAN's, HISS's and r²SCAN's rest on an extended curve."}, {"member": "(0/-1)", "note": "Its own record has further notes. DD-r²SCAN's rests on an extended curve.", "HSE06": 0.02, "DD-r²SCAN": 0.02, "HISS": 0.05, "r²SCAN": 0.01}]}, {"quantity": "the classical barrier to capturing a hole, in eV, where the level is in the gap and the curves give one under 2.5", "methods_and_checks": ["DFT, in supercells of 120 to 224 sites, with the screened hybrid HSE06, r²SCAN with 1/ε∞ of exact exchange (DD-r²SCAN), the middle-range hybrid HISS and plain r²SCAN. Each has its own band edges and its own curves, along the line between the two charges' minima. A small v is a vacancy. These missed their lab check: half of 16 in HSE06 were 0.12 to 2.3 eV where the measured activation energy is under 0.09, so a high one doesn't show that the real capture is slow."], "members": [{"member": "(+1/0)", "note": "Its own record has further notes. HSE06's, DD-r²SCAN's, HISS's and r²SCAN's rest on an extended curve.", "HSE06": 0.17, "DD-r²SCAN": 0.2, "HISS": 0.32, "r²SCAN": 0.05}, {"member": "(0/-1)", "note": "Its own record has further notes. HSE06's, DD-r²SCAN's, HISS's and r²SCAN's rest on an extended curve."}]}]}